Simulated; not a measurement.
{"formula": "Hf3Ti4As4", "space_group": "Immm", "property": "relaxed structure and formation energy", "method": {"name": "r²SCAN", "program": "dft", "known_error": "On compounds other than oxides and halides in our tests, it missed measured formation enthalpies by 0.06 eV per atom and volumes by 1.6% on average. Its competing phases and elements may have used any of our builds. Put on one zero, their energies agreed within 0.13 meV per atom in nine of ten, but about one magnetic run in fifty ended in another state."}, "notes": ["A learned potential took the relaxation's first steps, and DFT finished it. No distortion of lower symmetry was looked for, except any that an order of spins or orbitals brings, so the crystal may be unstable against one.", "The values with spin–orbit coupling rest on a further run, with no atom moved. All the others leave it out.", "The hull is built from a list of measured and predicted phases of these elements, in the same method. Most of those were relaxed by a learned potential and then loosely by DFT, which in a few left the potential's cell as it was.", "In our tests the cohesive energies of 22 transition metals missed by 0.4 eV per atom on average, and a compound carries its elements' errors in proportion.", "The states at the Fermi level are averaged over about 0.1 eV.", "A label such as Hf1 counts that element's sites, in the structure's order.", "The formation energy is relative to hcp Hf, ω-Ti (lower in r²SCAN than its usual form) and black As (not its usual form).", "Our list of phases has no other structure of this formula, so none was compared."], "values": {"formation_energy_eV_per_atom": -0.918, "energy_above_hull_meV_per_atom": 97, "cohesive_energy_eV_per_atom": 5.4, "band_gap_eV": 0.0, "states_at_fermi_level_per_eV_per_atom": 0.49, "unenhanced_sommerfeld_coefficient_mJ_per_K2_per_mol_of_atoms": 1.16, "density_g_per_cm3": 8.86, "volume_Å3_per_atom": 17.49, "magnetic_order": "none", "formation_energy_with_spin_orbit_eV_per_atom": -0.918, "band_gap_with_spin_orbit_eV": 0.0, "states_at_fermi_level_with_spin_orbit_per_eV_per_atom": 0.49, "dimensions_of_bonding": 3, "is_polar": false, "nearest_neighbours_Å": {"Ti–As": 2.53, "Hf–As": 2.71}, "neighbours": {"Hf1": "4 As at 2.87 Å, 8 Ti at 3.33 Å and 2 Hf at 3.53 Å [2 more As at 3.50 Å]", "Hf2": "6 As (2 at 2.71 and 4 at 2.82 Å), 6 Ti (4 at 3.09 and 2 at 3.45 Å) and 3 Hf (1 at 3.09 and 2 at 3.53 Å) [distorted HfAs₆ trigonal prism]", "Ti": "4 As (2 at 2.53, 1 at 2.56 and 1 at 2.65 Å), 3 Ti (1 at 2.90 and 2 at 3.01 Å) and 5 Hf (2 at 3.09, 2 at 3.33 and 1 at 3.45 Å)", "As1": "2 Ti at 2.56 Å (143° apart) and 6 Hf (4 at 2.82 and 2 at 2.87 Å)", "As2": "6 Ti (4 at 2.53 and 2 at 2.65 Å) and 2 Hf at 2.71 Å"}, "lowest_mixture_of_other_formulas": [{"formula": "HfTiAs", "space_group": "Pnma", "share_of_atoms": 0.623, "formation_energy_eV_per_atom": -0.995, "structure_is_from": "OQMD"}, {"formula": "Ti12As7", "space_group": "P-6", "share_of_atoms": 0.247, "formation_energy_eV_per_atom": -0.997, "structure_is_from": "our own calculations"}, {"formula": "HfAs", "space_group": "P6_3/mmc", "share_of_atoms": 0.13, "formation_energy_eV_per_atom": -1.151, "structure_is_from": "the Materials Project"}], "energy_above_that_mixture_meV_per_atom": 97}, "structure": {"cell": {"a": 3.534, "b": 7.665, "c": 14.205}, "sites": [["Hf", "2a", 0, 0, 0], ["Hf", "4j", 0.5, 0, 0.3911], ["Ti", "8l", 0, 0.3106, 0.3291], ["As", "4h", 0, 0.2046, 0.5], ["As", "4i", 0, 0, 0.2464]], "relaxed_in": "r²SCAN", "before_relaxation": {"source": "a calculated one from the Alexandria database", "space_group": "Immm", "cell": {"a": 3.539, "b": 7.698, "c": 14.278}, "sites": [["Hf", "2a", 0, 0, 0], ["Hf", "4j", 0.5, 0, 0.3907], ["Ti", "8l", 0, 0.3099, 0.3293], ["As", "4h", 0, 0.2044, 0.5], ["As", "4i", 0, 0, 0.2458]]}}, "notes_on_the_results": {"notes": ["Through its 4 As, Hf1 shares edges with 6 Hf, and corners with 8 Hf (Hf–As–Hf 145°) and 8 Ti. Through its 6 As, Hf2 shares faces with 3 Hf, edges with 4 Hf and 6 Ti, and corners with 4 Hf (Hf–As–Hf 145°) and 8 Ti. Through its 4 As, Ti shares edges with 3 Hf and 3 Ti, and corners with 6 Hf and 10 Ti (Ti–As–Ti 89 to 143°).", "No lower state came from starting with parallel or opposed spins."]}, "run_times": {"relaxation_and_ground_state": ["The learned potential PET-MAD, first guess at the structure, which DFT may not use (11 atoms): 12 s on 4 vCPUs (AMD EPYC).", "r²SCAN single point, 7 runs (11 atoms): from 22 s (192 k-points, light settings) to 73 s (192 k-points, spin-polarised, light settings) on 4 vCPUs (Intel Xeon), summing to 5.2 min.", "r²SCAN single point, 4 runs: from 10 s (11 atoms, 540 k-points) to 67 s (22 atoms, 96 k-points, spin-polarised, light settings) on 16 vCPUs (Intel Xeon), summing to 2.8 min.", "r²SCAN relaxation (11 atoms, 225 k-points, 6 steps): 17 s on 16 vCPUs (Intel Xeon).", "r²SCAN single point with band energies (11 atoms, 225 k-points, bands at 210 k-points): 26 s on 16 vCPUs (Intel Xeon).", "r²SCAN single point with density of states (11 atoms, 96 k-points, 768-point k-mesh for the density of states): 20 s on 16 vCPUs (Intel Xeon).", "r²SCAN+SOC single point with density of states (11 atoms, 96 k-points, 768-point k-mesh for the density of states): 49 s on 16 vCPUs (Intel Xeon).", "Together these used 96 vCPU-minutes."]}}